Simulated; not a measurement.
{"formula": "CaAgSb", "space_group": "Pnma", "property": "band gap", "method": {"name": "HSE06, without phonons or spin–orbit coupling, but for the values that name the coupling", "program": "dft", "known_error": "In our tests on 80 compounds of Cu or Ag, HSE06 missed the measured gap by 0.35 eV on average, and was usually too narrow."}, "notes": ["HSE06's band edges were sought on its k-mesh, at points where the ground state's bands lie at or near their edges, and where its own levels pointed to a narrower gap. So a place that symmetry doesn't fix is usually taken from those bands, and is only rough.", "The change that spin–orbit coupling makes to the gap is from HSE06 made self-consistent with it.", "Coordinates of k are in the reciprocal axes of the conventional cell.", "The remaining notes are on the crystal's structure and ground state.", "A real form can lie above another if it is made at high pressure or temperature. DFT can also misrank two forms, as r²SCAN puts rutile above anatase, and hcp Co above bcc."], "structure": {"cell": {"a": 7.713, "b": 4.586, "c": 8.47}, "sites": [["Ca", "4c", 0.0223, 0.25, 0.1932], ["Ag", "4c", 0.1382, 0.25, 0.5634], ["Sb", "4c", 0.2566, 0.25, 0.8847]], "relaxed_in": "r²SCAN", "starting_structure": "a measured one from the Crystallography Open Database"}, "values": {"band_gap_eV": 0.42, "gap_type": "indirect", "valence_top_at": "Γ", "conduction_bottom_at": "zone-boundary point k = (0, 0.5, 0.5)", "least_direct_gap_eV": 0.81, "least_direct_gap_at": "near k = (0, 0, 0.06)", "band_gap_with_spin_orbit_eV": 0.32, "least_direct_gap_with_spin_orbit_eV": 0.72}, "ground_state": {"method": "r²SCAN", "program": "dft", "energy_above_hull_meV_per_atom": 7, "band_gap_eV": 0.18, "band_gap_with_spin_orbit_eV": 0.11, "magnetic_order": "none"}, "notes_on_the_results": {"notes": ["The remaining notes are on the crystal's structure and ground state.", "The crystal lies 7 meV per atom above another structure of this formula, one built by analogy with a form of CaAgAs, in space group P-62m."]}, "run_times": {"this_property": ["HSE06 single point with band energies, 5 runs (12 atoms): from 20 s (18 k-points, bands at 1 k-point) to 57 s (54 k-points, bands at 7 k-points) on 16 vCPUs (AMD EPYC), summing to 3.2 min.", "HSE06+SOC single point with band energies (12 atoms, 18 k-points, bands at 1 k-point): 1.7 min on 32 vCPUs (AMD EPYC).", "Together these used 1.8 vCPU-hours."]}}